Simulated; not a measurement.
{"formula": "Cs2Pt", "space_group": "P6_3/mmc", "property": "infrared spectrum", "method": {"name": "r²SCAN, from the harmonic vibrations at Γ and the Born charges", "program": "dft", "known_error": "In our tests of r²SCAN on 200 measured infrared and Raman lines of 41 crystals, half of the frequencies were within 1.6% and nine in ten within 7%, soft ones worst, but no intensity was compared with a measurement."}, "notes": ["By symmetry, the optical modes are 2E2g, seen in Raman spectra alone; 2A2u + 2E1u, seen in infrared spectra alone; and 2B1g + B2u + E2u, seen in neither.", "The lines are at their harmonic, transverse frequencies. Stability away from Γ wasn't calculated. Intensities are areas, averaged over directions and for a mole of the formula as it's written. A relative one has the largest as 100, and is null where symmetry forbids the line. Brackets give the direction of the field that is absorbed. Only the main shares of the kinetic energy are given.", "The values leave out spin–orbit coupling.", "The remaining notes are on the crystal's structure and ground state.", "A real form can lie above another if it is made at high pressure or temperature. DFT can also misrank two forms, as r²SCAN puts rutile above anatase, and hcp Co above bcc.", "In an intermetallic compound, boride, carbide or silicide of a transition metal, the gap in r²SCAN can be too wide as well as too narrow.", "With spin–orbit coupling a gap in r²SCAN is usually too narrow, so it needn't be nearer the real one than the gap without."], "values": {"infrared_active_lines": 4, "strongest_line_cm-1": 44, "its_intensity_km_per_mol": 99.4, "total_intensity_km_per_mol": 155, "highest_polar_longitudinal_frequency_cm-1": 86, "lines": [{"frequency_cm-1": 23, "symmetry": "A2u (∥ c)", "relative_intensity": 43, "raman_active": false, "kinetic_energy": "Pt 55%, Cs 45%"}, {"frequency_cm-1": 34, "symmetry": "B1g", "relative_intensity": null, "raman_active": false, "kinetic_energy": "Pt 60%, Cs 40%"}, {"frequency_cm-1": 37, "symmetry": "E2g", "relative_intensity": null, "raman_active": true, "kinetic_energy": "Pt 85%, Cs 15%"}, {"frequency_cm-1": 42, "symmetry": "E2u", "relative_intensity": null, "raman_active": false, "kinetic_energy": "Cs 100%"}, {"frequency_cm-1": 44, "symmetry": "E1u (⊥ c)", "relative_intensity": 100, "raman_active": false, "kinetic_energy": "Cs 53%, Pt 47%"}, {"frequency_cm-1": 51, "symmetry": "B1g", "relative_intensity": null, "raman_active": false, "kinetic_energy": "Cs 60%, Pt 40%"}, {"frequency_cm-1": 53, "symmetry": "A2u (∥ c)", "relative_intensity": 2, "raman_active": false, "kinetic_energy": "Cs 97%"}, {"frequency_cm-1": 75, "symmetry": "E2g", "relative_intensity": null, "raman_active": true, "kinetic_energy": "Cs 85%, Pt 15%"}, {"frequency_cm-1": 77, "symmetry": "B2u", "relative_intensity": null, "raman_active": false, "kinetic_energy": "Cs 100%"}, {"frequency_cm-1": 81, "symmetry": "E1u (⊥ c)", "relative_intensity": 11, "raman_active": false, "kinetic_energy": "Cs 90%"}]}, "structure": {"cell": {"a": 5.776, "c": 7.898}, "sites": [["Cs", "2a", 0, 0, 0], ["Cs", "2c", "1/3", "2/3", 0.25], ["Pt", "2d", "1/3", "2/3", 0.75]], "relaxed_in": "r²SCAN", "starting_structure": "a calculated one from the Materials Project"}, "ground_state": {"method": "r²SCAN", "program": "dft", "energy_above_hull_meV_per_atom": 66, "magnetic_order": "none"}, "notes_on_the_results": {"notes": ["The Born charges, as means over directions and each element's atoms, are 1.21 for Cs and −2.43 for Pt.", "The remaining notes are on the crystal's structure and ground state.", "Another structure of this formula, one from our own calculations in space group Pnma, lies 35 meV per atom below the crystal."]}, "run_times": {"this_property": ["r²SCAN DFPT Γ-point phonons, permittivity and Born charges with their ground state (6 atoms, 100 k-points, further k-points of its own for the field's response): 21 s on 16 vCPUs (AMD EPYC).", "r²SCAN DFPT Γ-point phonons with their ground state (6 atoms, 384 k-points): 39 s on 16 vCPUs (AMD EPYC).", "Together these used 16 vCPU-minutes."]}}